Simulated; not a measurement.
{"formula": "CaSn2O4", "space_group": "Imma", "property": "relaxed structure and formation energy", "method": {"name": "r²SCAN", "program": "dft", "known_error": "On oxides and halides in our tests, it missed measured formation enthalpies by 0.07 eV per atom and volumes by 1% on average. Its competing phases and elements may have used any of our builds. Put on one zero, their energies agreed within 0.13 meV per atom in nine of ten, but about one magnetic run in fifty ended in another state."}, "notes": ["A learned potential took the relaxation's first steps, and DFT finished it. No distortion of lower symmetry was looked for, except any that an order of spins or orbitals brings, so the crystal may be unstable against one.", "The values with spin–orbit coupling rest on a further run, with no atom moved. All the others leave it out.", "The hull is built from a list of measured and predicted phases of these elements, in the same method. Most of those were relaxed by a learned potential and then loosely by DFT, which in a few left the potential's cell as it was.", "A label such as Sn1 counts that element's sites, in the structure's order.", "The formation energy is relative to fcc Ca, grey Sn and O₂ molecules.", "The relaxed crystal is itself among the listed phases, one from the Materials Project.", "The gap in r²SCAN is typically 20 to 30% too narrow, by our tests."], "caution": "Some of these results are doubtful; see the notes after them.", "structure": {"cell": {"a": 6.241, "b": 7.549, "c": 9.138}, "sites": [["Ca", "4a", 0, 0, 0], ["Sn", "4c", 0.25, 0.25, 0.25], ["Sn", "4e", 0, 0.25, 0.6297], ["O", "8h", 0, 0.0687, 0.2475], ["O", "8i", 0.2452, 0.25, 0.0195]], "relaxed_in": "r²SCAN", "before_relaxation": {"source": "a calculated one from the Alexandria database", "space_group": "Imma", "cell": {"a": 6.351, "b": 7.55, "c": 9.308}, "sites": [["Ca", "4a", 0, 0, 0], ["Sn", "4c", 0.25, 0.25, 0.25], ["Sn", "4e", 0, 0.25, 0.6269], ["O", "8h", 0, 0.0653, 0.2469], ["O", "8i", 0.243, 0.25, 0.0203]]}}, "values": {"formation_energy_eV_per_atom": -2.067, "energy_above_hull_meV_per_atom": 119, "cohesive_energy_eV_per_atom": 4.92, "band_gap_eV": 1.84, "gap_is_direct": false, "least_direct_gap_eV": 2.17, "density_g_per_cm3": 5.27, "volume_Å3_per_atom": 15.38, "magnetic_order": "none", "formation_energy_with_spin_orbit_eV_per_atom": -2.06, "band_gap_with_spin_orbit_eV": 1.83, "least_direct_gap_with_spin_orbit_eV": 2.16, "dimensions_of_bonding": 3, "is_polar": false, "nearest_neighbours_Å": {"Sn–O": 2.08, "Ca–O": 2.32}, "neighbours": {"Ca": "6 O (2 at 2.32 and 4 at 2.44 Å) [CaO₆ octahedron, angles 76 to 104°]", "Sn1": "6 O (4 at 2.08 and 2 at 2.11 Å) [SnO₆ octahedron, angles 83 to 97°]", "Sn2": "4 O (2 at 2.09 and 2 at 2.65 Å, the nearest two 99° apart) [SnO₄, with angles of 99, 106 and 130°]", "O1": "3 Sn (2 at 2.08 and 1 at 2.65 Å) and 1 Ca at 2.32 Å", "O2": "2 Sn at 2.09 and 2.11 Å (130° apart) and 2 Ca at 2.44 Å"}, "shortest_distances_of_other_pairs_Å": {"Sn–Sn": 3.12, "Ca–Sn": 3.35, "Ca–Ca": 3.77}, "lowest_mixture_of_other_formulas": [{"formula": "CaSnO3", "space_group": "Pnma", "share_of_atoms": 0.714, "formation_energy_eV_per_atom": -2.5, "structure_is_from": "the Materials Project"}, {"formula": "SnO2", "space_group": "P4_2/mnm", "share_of_atoms": 0.214, "formation_energy_eV_per_atom": -1.869, "structure_is_from": "the Materials Project"}, {"formula": "Sn", "share_of_atoms": 0.071}], "energy_above_that_mixture_meV_per_atom": 119}, "notes_on_the_results": {"notes": ["Through its 6 O, Ca shares edges with 2 Ca and 4 Sn, and corners with 6 Sn. Through its 6 O, Sn1 shares edges with 4 Ca and 2 Sn, and corners with 6 Sn (Sn–O–Sn 126 to 130°). Through its 4 O, Sn2 shares corners with 6 Ca and 6 Sn (Sn–O–Sn 126 to 130°).", "Learned potentials relaxed some other structures of this formula and put them higher, and DFT didn't calculate them, so one may still be lower. The nearest is in space group Cm, and is estimated to lie about 25 meV per atom higher.", "No moments survive from a start with parallel spins.", "The band gap is indirect, from a point near k = (0, 0.6, 0) to Γ. The least direct gap lies at a point near k = (0.12, 0.5, 0.48). Here k is in the reciprocal axes of the conventional cell."]}, "run_times": {"relaxation_and_ground_state": ["The learned potential PET-MAD, first guess at the structure, which DFT may not use (14 atoms): 18 s on 4 vCPUs (AMD EPYC).", "r²SCAN single point, 3 runs (14 atoms): from 6 s (45 k-points, spin-polarised) to 17 s (192 k-points) on 4 vCPUs (AMD EPYC), summing to 31 s.", "r²SCAN relaxation (14 atoms, 45 k-points, 6 steps): 14 s on 4 vCPUs (AMD EPYC).", "r²SCAN single point with band energies (14 atoms, 45 k-points, bands at 71 k-points): 10 s on 16 vCPUs (AMD EPYC).", "r²SCAN single point with band energies, 2 runs (14 atoms, 45 k-points): 11 s (bands at 17 k-points) and 12 s (bands at 27 k-points) on 4 vCPUs (AMD EPYC).", "r²SCAN+SOC single point with band energies (14 atoms, 32 k-points, bands at 12 k-points): 7 s on 16 vCPUs (AMD EPYC).", "Together these used 10 vCPU-minutes."]}}